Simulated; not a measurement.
{"formula": "Cu3Ti3NbO12", "space_group": "R-3", "property": "Bader charges", "method": {"name": "r²SCAN, with Bader's analysis of the density", "program": "our DFT code", "known_error": "In our tests on over 100 crystals, our DFT code's and VASP's mean charges of an element differed by 0.01 e in the median, and by about 0.3 e at most, in perchlorates, where our DFT code's match a calculation with all the electrons."}, "notes": ["Sites are numbered by element in the order of the structure's list, and are given only where an element's atoms differ by 0.05 e or more.", "A range is over the atoms of one site, which the magnetic order or its distortion makes unlike.", "A Bader charge is not an oxidation state: in a salt it's usually smaller, and in an alloy it also counts how the atoms share the space.", "Our own script averages the atoms' charges, and gives any maximum of the density on a bond between two like atoms of a non-metal or metalloid to those atoms.", "Electrons between the atoms, as in an electride, count as an atom's unless the density has a maximum there.", "The remaining notes are on the crystal's structure and ground state.", "Without a U, r²SCAN can turn an insulating oxide or halide with moments into a metal.", "r²SCAN can give a metal moments that are too large, or that the real one lacks, and can choose the wrong order."], "caution": "The crystal's structure or ground state is in some doubt; see the notes after the results.", "values": {"mean_charges_e": {"Cu": 1.27, "Ti": 2.37, "Nb": 2.89, "O": -1.15}, "charges_of_unlike_sites_e": {"Cu": {"from": 1.23, "to": 1.32}, "O1": -1.16, "O2": {"from": -1.17, "to": -1.11}}, "mean_basin_volumes_Å3": {"Cu": 8.9, "Ti": 6.9, "Nb": 8.9, "O": 11.9}}, "structure": {"cell": {"a": 10.466, "c": 6.35}, "sites": [["Cu", "9d", 0.5, 0, 0.5], ["Ti", "9e", 0.5, 0, 0], ["Nb", "3a", 0, 0, 0], ["O", "18f", 0.0144, 0.1646, 0.1727], ["O", "18f", 0.0447, 0.2697, 0.5891]], "relaxed_in": "r²SCAN", "starting_structure": "a calculated one from the Materials Project"}, "ground_state": {"method": "r²SCAN", "program": "our DFT code", "energy_above_hull_meV_per_atom": 53, "magnetic_order": "antiferromagnetic"}, "notes_on_the_results": {"notes": ["The remaining notes are on the crystal's structure and ground state.", "In its magnetic order, a distortion strains the crystal by up to 1.1% and shifts atoms by up to 0.04 Å, which is averaged out in the structure that is given."]}, "run_times": {"this_property": ["Our DFT code, r²SCAN single point with Bader charges (38 atoms, 256 k-points, spin-polarised): 2.4 min on 16 vCPUs (AMD EPYC)."]}}